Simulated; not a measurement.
{"formula": "Ba5(AsO4)3Cl", "space_group": "P6_3/m", "property": "refractive index and optical absorption", "method": {"name": "r²SCAN by independent particles, moved to HSE06's gap, without excitons, local fields, phonons or spin–orbit coupling", "program": "dft", "known_error": "In our tests on 54 crystals with direct gaps over 1.2 eV, it missed the refractive index measured below the gap by 3% on average, while Abbe numbers were about a quarter too high, and absorption near the edge was often only half the measured."}, "notes": ["The onsets share the error of HSE06's gap. In our tests on 19 crystals other than halides to which it gave over 6 eV, HSE06 missed the measured gap, mostly an edge of absorption, by 0.65 eV on average, and was usually too narrow.", "The remaining notes are on the crystal's structure and ground state.", "The gap in r²SCAN is typically 20 to 30% too narrow, by our tests."], "structure": {"cell": {"a": 10.588, "c": 7.754}, "sites": [["Ba", "4f", "1/3", "2/3", 0.0017], ["Ba", "6h", 0.0113, 0.2567, 0.25], ["As", "6h", 0.407, 0.3716, 0.25], ["O", "6h", 0.148, 0.6666, 0.25], ["O", "6h", 0.53, 0.1222, 0.25], ["O", "12i", 0.0937, 0.3564, 0.5739], ["Cl", "2b", 0, 0, 0]], "relaxed_in": "r²SCAN", "starting_structure": "a measured one from the Crystallography Open Database"}, "values": {"refractive_index_at_long_wavelengths": 1.74, "electronic_permittivity": 3.04, "refractive_index_at_589_nm": 1.76, "refractive_index_at_589_nm_by_polarisation": {"across c": 1.76, "along c": 1.77}, "birefringence_at_long_wavelengths": 0.006, "birefringence_at_589_nm": 0.007, "abbe_number": 54, "onset_of_direct_absorption_at_1_per_μm_eV": 6.51, "onset_above_band_gap_eV": 0.36, "onset_of_direct_absorption_at_10_per_μm_eV": 7.16, "direct_absorption_at_589_nm_per_μm": 0, "efficiency_of_an_ideal_solar_cell_0.5_μm_thick_by_direct_absorption_percent": 0.0}, "measured": ["Measured: refractive index 1.88 (at 589 nm, in the basal plane).", "Measured: refractive index 1.884 (at 589 nm, along c)."], "ground_state": {"method": "r²SCAN", "program": "dft", "energy_above_hull_meV_per_atom": 0, "magnetic_order": "none"}, "notes_on_the_results": {"notes": ["Every transition is moved up by 1.09 eV, which makes the least direct gap 6.16 eV, as in HSE06. That is also its band gap, to within 0.02 eV.", "The transition across r²SCAN's least direct gap, at Γ, is weak: its Kane energy 2|p|²/m is 0.12 eV, as a mean over polarisations (0.00 across c and 0.35 along c). The first transition at that point whose mean Kane energy is 1 eV or more lies 0.26 eV higher.", "Direct absorption that is under 1 per μm, but can still matter in a thick piece, begins at the least direct gap of 6.16 eV.", "The polarisations' onsets lie close together: their spread, from where one reaches 1 per μm to where all do, is 0.01 eV.", "Up to 13 eV, the mean ε₂, smoothed by 0.1 eV, has peaks of 4.3 at 8.4 eV and 3.5 at 11.1 eV."]}, "run_times": {"this_property": ["HSE06 single point with band energies (42 atoms, 12 k-points, bands at 4 k-points): 47 s on 32 vCPUs (AMD EPYC).", "r²SCAN single point with independent-particle optics (42 atoms, 36 k-points, 373 bands, k·p interpolation between the k-points): 68 s on 16 vCPUs (AMD EPYC).", "r²SCAN single point with independent-particle optics (42 atoms, 36 k-points, 1 k-point for the optics, 139 empty bands): 31 s on 16 vCPUs (AMD EPYC).", "Together these used 51 vCPU-minutes."]}}